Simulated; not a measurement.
{"reaction": "NbCl5 + H2O → NbCl4(OH) + HCl", "what": "Exchange of Cl in niobium pentachloride with H2O, in the gas", "ligands": {"OH": "hydroxo"}, "about": "Each species is calculated as one uncharged molecule in vacuum, in its lowest form found, whatever its form in a real solid, liquid or vapour. Molecules are chosen to fill series, and some have never been made.", "series": ["Exchange of Cl in MCl5 with H2O, in the gas", "Exchange of X in NbX5 with H2O, in the gas", "Exchange of Cl in NbCl5 with a co-reactant, in the gas"], "method": {"program": "The DFT code, in Gaussian basis sets, with all electrons and scalar relativity (X2C).", "structures": "Shapes, conformers and spins were searched with the learned potential OrbMol-v2. The lowest few of each spin were then relaxed in PBE0-D3(BJ), which also gave the harmonic vibrations. That used x2c-TZVPPall on C and H, and the energies' basis on other atoms.", "energies": "Single points on those structures, each with a search for lower electronic states, in x2c-TZVPPall (quadruple zeta from K on) with added diffuse functions, and with no counterpoise correction. Open shells are unrestricted, and so is a singlet where that lowers it. Each species has the spin that is lowest in ωB97M-V, which is the main method. ωB97M(2) is a double hybrid.", "CCSD(T)": "On restricted Hartree–Fock orbitals, in x2c-TZVPPall, plus MP2's change on going to x2c-QZVPPall with added diffuse functions. Hf to Hg instead have cc-pwCVTZ-PP and cc-pwCVQZ-PP, with core potentials. The valence is correlated, with any shells just under it, and the rest is frozen. It isn't extrapolated to a complete basis.", "thermal_terms": "An ideal gas at 1 bar, of rigid rotors with PBE0-D3(BJ)'s unscaled harmonic vibrations. The entropy of modes under about 100 cm⁻¹ is damped by Grimme's formula. Only one conformer counts, so entropies and free energies of floppy molecules are rough. All the methods share these terms, and the spin–orbit shift.", "charges_and_bond_orders": "Intrinsic charges and spin populations come from the DFT code's own form of intrinsic atomic orbitals, and bond orders are Wiberg–Mayer indices in similar orbitals.", "spin_orbit_coupling": "Its shift is that of self-consistent two-component PBE0, in a triple-zeta basis with spin–orbit core potentials on heavy atoms. A light degenerate radical has its first-order lowering instead, and a free F, Cl or Br atom has its hydride's shift plus that lowering (an atom's from the DFT code's built-in PBE atom)."}, "check_against_measurements": "This reaction counts as unchecked, as the check had too few cases like it. On 30 measured exchange enthalpies (nearly all the mean, per ligand, of replacing all of a centre's halides, methyls or hydrides with HF or water), ωB97M-V is off by a mean of 5 kJ/mol (11%), and passes the marks that were set beforehand.", "check_of_the_search": "Of 139 random reactions that were searched again, with 2.5 times the effort and other random starts, 0 of 263 species and 2 of 32 saddles came out over 4 kJ/mol lower. The largest fall in a barrier was 41 kJ/mol (13%). The reaction enthalpies moved by a mean of 0.1 kJ/mol (0.04%). That leaves out 1 whose repeat hadn't ended.", "products_less_reactants": {"enthalpy_at_298_K_kJ_per_mol": {"ωB97M-V": -6.7, "PBE0-D3(BJ)": 3.1, "r²SCAN-D4": -1.2, "ωB97M(2)": -3.2, "CCSD(T)": -2.0}, "agreement": "The 5 values leave its sign open, as at least one is within 4 kJ/mol of zero. They span 10 kJ/mol, or 146% of ωB97M-V's.", "its_parts_kJ_per_mol": {"ωB97M-V electronic energy": 1.4, "spin–orbit shift": 0.1, "PBE0-D3(BJ) zero-point energy": -7.3, "heating to 298 K": -0.9}, "PBE0-D3(BJ)_entropy_at_298_K_J_per_mol_K": 10, "ωB97M-V_Gibbs_energy_at_1_bar_kJ_per_mol": {"298 K": -10, "500 K": -12, "700 K": -16}, "D3(BJ)_dispersion's_part_of_PBE0's_value_kJ_per_mol": 3.1}, "barrier": {"path": "One step, in the reactant's spin, in which one molecule of the co-reactant binds to the centre, and passes a hydrogen to the leaving ligand's donor atom. No other mechanism was searched, and one may be faster. Any complex of the two reactants isn't calculated here. Where a Lewis acid meets a base such as NH3 or H2O, the barrier from their complex can be higher by 100 kJ/mol or more.", "search": "It's the lowest found in 16 tries with the learned potential OrbMol-v2, refined in PBE0-D3(BJ). It was followed downhill to both sides in PBE0-D3(BJ) too.", "check_against_measurements": "This kind of step is unchecked, as the check had no such case. A check on 9 measured activation energies (of β-hydride elimination from alkyls of B, Al and Ga, and of the decay of SiH4, Si2H6 and GeH4) missed its marks, as only 5 gave a saddle in PBE0. With ωB97M-V added for such saddles, 9 of the same cases give one, and ωB97M-V is off by a mean of 10 kJ/mol (6.3%), and most on Si2H6, whose saddle lies under its products. Its changes between like molecules are 83% off, and too few are clear for a verdict.", "from_the_separate_reactants_to_the_saddle_without_tunnelling": {"enthalpy_at_298_K_kJ_per_mol": {"ωB97M-V": 12.2, "PBE0-D3(BJ)": 11.9, "r²SCAN-D4": 2.5, "ωB97M(2)": 12.4, "CCSD(T)": 14.3}, "agreement": "The 5 values leave its sign open, as at least one is within 4 kJ/mol of zero. They span 12 kJ/mol, or 96% of ωB97M-V's.", "its_parts_kJ_per_mol": {"ωB97M-V electronic energy": 22.0, "spin–orbit shift": 0.1, "PBE0-D3(BJ) zero-point energy": -4.1, "heating to 298 K": -5.8}, "PBE0-D3(BJ)_entropy_at_298_K_J_per_mol_K": -140, "ωB97M-V_Gibbs_energy_at_1_bar_kJ_per_mol": {"298 K": 54, "500 K": 83, "700 K": 111}, "D3(BJ)_dispersion's_part_of_PBE0's_value_kJ_per_mol": -10.1}, "saddle_in_PBE0-D3(BJ)": {"imaginary_wavenumber_cm⁻¹": 545, "breaking": [{"bond": "O–H", "length_Å": 1.396, "order": 0.27}, {"bond": "Nb–Cl", "length_Å": 2.791, "order": 0.26}], "forming": [{"bond": "Cl–H", "length_Å": 1.423, "order": 0.63}, {"bond": "Nb–O", "length_Å": 2.025, "order": 0.66}], "moving_hydrogen's_intrinsic_charge_e": 0.28, "centre's_intrinsic_charge_e": 1.38, "atoms_Å": "Nb 0.000 0.000 0.000; Cl -1.953 -1.222 -0.339; Cl -1.556 1.659 1.617; Cl 1.314 -1.479 -1.069; Cl -0.530 1.491 -1.626; Cl 1.728 1.235 0.861; O -0.198 -0.662 1.903; H -0.943 0.492 2.152; H -0.816 -1.396 1.990"}}, "rates": {"method": "Transition-state theory for this one path, with no tunnelling or recrossing, for a free precursor molecule in 100 Pa of the co-reactant. It's capped where the step or its reverse would outrun the collisions of hard spheres 5 Å across. Where the two bind by over about 90 kJ/mol, most of the precursor can be held as their complex, and reacts more slowly than this. It's the forward rate alone, in the high-pressure limit, so a small molecule at a reactor's pressure can be far slower, and a surface far faster. The rates aren't checked against measurements, and an error of 10 kJ/mol changes one 8-fold at 300 °C. The methods share their entropies, whose error can be tenfold too, and isn't in the spread.", "200 °C": {"log10_of_the_rate_per_s": {"ωB97M-V": 1.3, "PBE0-D3(BJ)": 1.3, "r²SCAN-D4": 2.4, "ωB97M(2)": 1.3, "CCSD(T)": 1.1}, "spread_across_methods_in_powers_of_ten": 1.3, "in_ωB97M-V": {"set_by": "the saddle", "ΔH_kJ_per_mol": 12, "log10_of_the_prefactor_of_exp(−ΔH/RT)_per_s": 2.6}}, "300 °C": {"log10_of_the_rate_per_s": {"ωB97M-V": 1.6, "PBE0-D3(BJ)": 1.6, "r²SCAN-D4": 2.5, "ωB97M(2)": 1.6, "CCSD(T)": 1.4}, "spread_across_methods_in_powers_of_ten": 1.1, "in_ωB97M-V": {"set_by": "the saddle", "ΔH_kJ_per_mol": 13, "log10_of_the_prefactor_of_exp(−ΔH/RT)_per_s": 2.8}}, "400 °C": {"log10_of_the_rate_per_s": {"ωB97M-V": 1.9, "PBE0-D3(BJ)": 1.9, "r²SCAN-D4": 2.6, "ωB97M(2)": 1.8, "CCSD(T)": 1.7}, "spread_across_methods_in_powers_of_ten": 0.9, "in_ωB97M-V": {"set_by": "the saddle", "ΔH_kJ_per_mol": 14, "log10_of_the_prefactor_of_exp(−ΔH/RT)_per_s": 2.9}}}, "species": [{"species": "NbCl5", "name": "niobium pentachloride", "formula": "Cl5Nb", "spin": "singlet", "starts_relaxed": {"by the learned potential": 16, "by DFT, until clearly higher": 3}, "in_PBE0-D3(BJ)": {"bonds_to_the_centre": [{"ligand": "Cl", "count": 3, "distances_Å": {"Nb–Cl": 2.263}, "bond_order": 1.06, "relaxed_force_constant_N_per_m": 229, "ligand's_intrinsic_charge_e": -0.23}, {"ligand": "Cl", "count": 2, "distances_Å": {"Nb–Cl": 2.312}, "bond_order": 0.95, "relaxed_force_constant_N_per_m": 216, "ligand's_intrinsic_charge_e": -0.3}], "angles_degrees": {"Cl–Nb–Cl": [90, 120, 180]}, "centre's_charge_e": {"intrinsic": 1.28, "Bader": 2.43}, "dipole_moment_D": 0.0, "highest_filled_level_eV": -9.15, "orbital_gap_eV": 4.86, "zero_point_energy_kJ_per_mol": 17.7, "entropy_at_298_K_J_per_mol_K": 394, "strongest_harmonic_infrared_bands_[cm⁻¹,km/mol]": [[146, 7], [176, 6], [404, 246], [438, 264]], "atoms_Å": "Nb 0.000 0.000 0.000; Cl -1.418 -1.744 0.259; Cl -1.399 1.328 1.274; Cl 1.399 -1.327 -1.276; Cl -0.253 1.413 -1.749; Cl 1.671 0.332 1.489"}}, {"species": "H2O", "name": "water", "formula": "H2O", "smiles": "O", "spin": "singlet"}, {"species": "NbCl4(OH)", "name": "tetrachloro(hydroxo)niobium", "formula": "HCl4NbO", "spin": "singlet", "starts_relaxed": {"by the learned potential": 24, "by DFT, until clearly higher": 4}, "in_PBE0-D3(BJ)": {"bonds_to_the_centre": [{"ligand": "Cl", "count": 2, "distances_Å": {"Nb–Cl": 2.272}, "bond_order": 1.02, "relaxed_force_constant_N_per_m": 231, "ligand's_intrinsic_charge_e": -0.27}, {"ligand": "Cl", "count": 1, "distances_Å": {"Nb–Cl": 2.342}, "bond_order": 0.86, "relaxed_force_constant_N_per_m": 188, "ligand's_intrinsic_charge_e": -0.36}, {"ligand": "Cl", "count": 1, "distances_Å": {"Nb–Cl": 2.306}, "bond_order": 0.96, "relaxed_force_constant_N_per_m": 222, "ligand's_intrinsic_charge_e": -0.29}, {"ligand": "OH", "count": 1, "distances_Å": {"Nb–O": 1.861}, "bond_order": 1.09, "relaxed_force_constant_N_per_m": 361, "ligand's_intrinsic_charge_e": -0.25}], "angles_degrees": {"Cl–Nb–Cl": [90, 92, 119, 176], "Cl–Nb–O": [87, 89, 120]}, "centre's_charge_e": {"intrinsic": 1.44, "Bader": 2.56}, "dipole_moment_D": 1.42, "highest_filled_level_eV": -9.04, "orbital_gap_eV": 4.93, "zero_point_energy_kJ_per_mol": 49.1, "entropy_at_298_K_J_per_mol_K": 406, "strongest_harmonic_infrared_bands_[cm⁻¹,km/mol]": [[372, 90], [392, 232], [440, 146], [614, 277], [3867, 198]], "atoms_Å": "Nb 0.000 0.000 0.000; Cl 2.046 -0.954 -0.260; Cl -0.842 -1.298 -1.758; Cl -1.496 -0.943 1.428; Cl 0.786 1.419 1.639; O -0.474 1.493 -1.005; H -0.886 1.405 -1.869"}}, {"species": "HCl", "name": "hydrogen chloride", "formula": "HCl", "smiles": "Cl", "spin": "singlet"}], "run_times": ["search over shapes, conformers and spins, with the learned potential OrbMol-v2, 4 runs (2 to 7 atoms): 9 to 31 s each on 4 vCPUs (AMD EPYC).", "PBE0-D3(BJ) relaxations and vibrations, in the DFT code, 4 runs (2 to 7 atoms): 4 to 591 s each on 4 vCPUs (AMD EPYC).", "single points in four functionals, with PBE0's charges and bond orders, in the DFT code, 4 runs (2 to 7 atoms): 8 to 113 s each on 4 vCPUs (AMD EPYC).", "PBE0 single points without and with spin–orbit coupling, in the DFT code, 5 runs (2 to 9 atoms): 3 to 26 s each on 4 vCPUs (AMD EPYC).", "CCSD(T) in a triple-zeta basis, and MP2 in a quadruple-zeta one, in the DFT code, 3 runs (6 to 9 atoms): 39 to 150 s each on 16 vCPUs (AMD EPYC).", "CCSD(T) in a triple-zeta basis, and MP2 in a quadruple-zeta one, in the DFT code, 2 runs (2 to 3 atoms): 3 s each on 4 vCPUs (AMD EPYC).", "search for the saddle point, with the learned potential OrbMol-v2 (9 atoms): 103 s on 4 vCPUs (AMD EPYC).", "PBE0-D3(BJ) saddle search and vibrations, in the DFT code (9 atoms): 710 s on 8 vCPUs (AMD EPYC).", "single points in four functionals, with PBE0's charges and bond orders, in the DFT code (9 atoms): 96 s on 8 vCPUs (AMD EPYC)."]}